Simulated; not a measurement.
{"formula": "RbK2VF5", "space_group": "Immm", "property": "relaxed structure and formation energy", "method": {"name": "r²SCAN+U (U = 1 eV on V)", "program": "dft", "known_error": "On oxides and halides with a U in our tests, it missed measured formation enthalpies by 0.03 eV per atom and volumes by 1% on average. Its competing phases and elements may have used any of our builds. Put on one zero, their energies agreed within 0.13 meV per atom in nine of ten, but about one magnetic run in fifty ended in another state."}, "notes": ["A learned potential took the relaxation's first steps, and DFT finished it. No distortion of lower symmetry was looked for, except any that an order of spins or orbitals brings, so the crystal may be unstable against one.", "The hull is built from a list of measured and predicted phases of these elements, in the same method. Most of those were relaxed by a learned potential and then loosely by DFT, which in a few left the potential's cell as it was.", "The energies of the metals with a U, and of O₂, F₂ and Cl₂, each have a shift that is fitted to measured formation enthalpies.", "In our tests on fluorides of Cr and Co, the method favoured the metal's higher valence by about 0.2 eV per metal atom, which bears on the energy above the hull.", "A label such as F1 counts that element's sites, in the structure's order.", "The formation energy is relative to bcc Rb, bcc K, V's fitted energy and F₂'s fitted energy.", "Our list of phases has no other structure of this formula, so none was compared.", "Its gap is called direct or indirect in the zone of the magnetic cell, which is twice as large as the crystal's primitive cell and folds its bands.", "In our tests on five chlorides and bromides, the gap in r²SCAN with a U was up to 1.5 eV too narrow. We have tested no fluoride, whose gap may be several eV too narrow.", "r²SCAN+U can choose the wrong magnetic order, or give one to a crystal that really has none."], "values": {"formation_energy_eV_per_atom": -3.01, "energy_above_hull_meV_per_atom": 6, "band_gap_eV": 1.95, "gap_is_direct": false, "least_direct_gap_eV": 1.98, "density_g_per_cm3": 3.31, "volume_Å3_per_atom": 17.26, "magnetic_order": "antiferromagnetic", "kind_of_order_is_decided_in_this_method": true, "net_moment_μB_per_formula_unit": 0.0, "dimensions_of_bonding": 3, "is_polar": false, "nearest_neighbours_Å": {"V–F": 2.05, "K–F": 2.59, "Rb–F": 3.04}, "neighbours": {"Rb": "10 F (8 at 3.04 and 2 at 3.07 Å)", "K": "7 F (2 at 2.59, 1 at 2.63 and 4 at 2.74 Å)", "V": "6 F (2 at 2.05 and 4 at 2.09 Å) [VF₆ octahedron, angles 86 to 94°]", "F1": "2 V at 2.05 Å (180° apart), 2 K at 2.63 Å and 2 Rb at 3.07 Å", "F2": "1 V at 2.09 Å, 3 K (1 at 2.59 and 2 at 2.74 Å) and 2 Rb at 3.04 Å"}, "shortest_distances_of_other_pairs_Å": {"K–V": 3.34, "Rb–V": 3.69, "K–K": 3.8}, "lowest_mixture_of_other_formulas": [{"formula": "K2VF4", "space_group": "I4/mmm", "share_of_atoms": 0.389, "formation_energy_eV_per_atom": -3.042, "structure_is_by_analogy": true}, {"formula": "Rb2VF4", "space_group": "I4/mmm", "share_of_atoms": 0.389, "formation_energy_eV_per_atom": -3.034, "structure_is_by_analogy": true}, {"formula": "KF", "space_group": "Fm-3m", "share_of_atoms": 0.222, "formation_energy_eV_per_atom": -2.939, "structure_is_from": "the Materials Project"}], "energy_above_that_mixture_meV_per_atom": 6}, "structure": {"cell": {"a": 4.107, "b": 6.143, "c": 12.316}, "sites": [["Rb", "2a", 0, 0, 0], ["K", "4j", 0.5, 0, 0.2866], ["V", "2c", 0.5, 0.5, 0], ["F", "2d", 0.5, 0, 0.5], ["F", "8l", 0, 0.2335, 0.3761]], "relaxed_in": "r²SCAN+U (U = 1 eV on V)", "before_relaxation": {"source": "a calculated one from the Alexandria database", "space_group": "Immm", "cell": {"a": 4.186, "b": 6.284, "c": 12.514}, "sites": [["Rb", "2a", 0, 0, 0], ["K", "4j", 0.5, 0, 0.2857], ["V", "2c", 0.5, 0.5, 0], ["F", "2d", 0.5, 0, 0.5], ["F", "8l", 0, 0.2332, 0.3756]]}}, "notes_on_the_results": {"notes": ["Through its 6 F, V shares corners with 2 V (V–F–V 180°). That count leaves out Rb and K.", "Occupations of the d shells' natural orbitals, out of 1 for each spin, with U = 1 eV on V: V, majority 1.00, 0.99 × 2, 0.12, 0.11 and minority 0.10 × 2, 0.04 × 3."]}, "run_times": {"relaxation_and_ground_state": ["The learned potential PET-OMat, first guess at the structure, which DFT may not use (9 atoms): 12 s on 4 vCPUs (AMD EPYC).", "r²SCAN+U single point, 11 runs (spin-polarised): from 8 s (9 atoms, 48 k-points, light settings) to 40 s (9 atoms, 243 k-points) on 4 vCPUs (Intel Xeon), summing to 3.8 min.", "r²SCAN+U single point (18 atoms, 150 k-points, spin-polarised): 16 s on 16 vCPUs (Intel Xeon).", "r²SCAN+U relaxation (9 atoms, 72 k-points, spin-polarised, 6 steps): 29 s on 4 vCPUs (Intel Xeon).", "r²SCAN+U single point (9 atoms, 48 k-points, light settings): 9 s on 4 vCPUs (Intel Xeon).", "r²SCAN+U single point with band energies, 2 runs (18 atoms, 150 k-points, spin-polarised): 26 s (bands at 29 k-points) and 30 s (bands at 76 k-points) on 16 vCPUs (Intel Xeon).", "Together these used 38 vCPU-minutes."]}}